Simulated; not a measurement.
{"formula": "Cu2ZnSiS4", "space_group": "Pmn2_1", "property": "relaxed structure and ground state", "method": {"name": "vdW-DF-cx", "program": "VASP 6.6.1", "in_general": "The crystal is relaxed with density functional theory in VASP, a plane-wave PAW code, using vdW-DF-cx, a nonlocal van der Waals functional, with spin. DFT starts from a learned potential's guess (PET-MAD or PET-OMat) where that lies near the starting structure, and from the starting structure too where the guess goes far. A few collinear magnetic orders are tried wherever a moment survives, and the relaxation keeps the starting symmetry unless such an order lowers it. All this is at 0 K, for perfectly ordered crystals, without zero-point energy, spin–orbit coupling or a Hubbard U. VASP gives the energies, forces and stresses, and our own optimiser moves the atoms and the cell, with the stress corrected for the finite cutoff."}, "structure": {"cell": {"a": 7.296, "b": 6.384, "c": 6.11}, "sites": [["Cu", "4b", 0.248, 0.1729, 0], ["Zn", "2a", 0, 0.3483, 0.4899], ["Si", "2a", 0, 0.6702, 0.9885], ["S", "2a", 0, 0.3529, 0.8722], ["S", "2a", 0, 0.6814, 0.3413], ["S", "4b", 0.2384, 0.8359, 0.8696]], "relaxed_in": "vdW-DF-cx", "starting_structure": "a measured one from the Crystallography Open Database", "before_relaxation": {"space_group": "Pmn2_1", "cell": {"a": 7.437, "b": 6.4, "c": 6.139}, "sites": [["Cu", "4b", 0.2474, 0.1743, 0], ["Zn", "2a", 0, 0.3475, 0.496], ["Si", "2a", 0, 0.6743, 0.9921], ["S", "2a", 0, 0.3611, 0.874], ["S", "2a", 0, 0.6784, 0.3411], ["S", "4b", 0.2373, 0.8276, 0.8783]]}}, "values": {"volume_Å3_per_atom": 17.79, "density_g_per_cm3": 4.07, "formation_energy_eV_per_atom": -0.584, "band_gap_eV": 1.39, "least_direct_gap_eV": 1.39, "magnetic_order": "none"}, "measured": ["Measured at an unlisted temperature: a = 7.437 Å, b = 6.400 Å and c = 6.139 Å (Rosmus and Aitken, Acta Crystallographica E, 2011; COD 2229829). The relaxed volume is 2.6% smaller. In the measured cell, the relaxed fractional coordinates put every atom within 0.07 Å of its measured place."], "notes_on_the_results": {"notes": ["Relaxed Cu₂ZnSiS₄: space group Pmn2_1, 16 atoms in the primitive cell, 17.79 Å³ per atom, 4.07 g/cm³", "Neighbours: Cu has 4 S (1 at 2.26, 2 at 2.28 and 1 at 2.30 Å) [CuS₄ tetrahedron, angles 105 to 114°]. Zn has 4 S (1 at 2.31, 1 at 2.34 and 2 at 2.36 Å) [ZnS₄ tetrahedron]. Si has 4 S (1 at 2.15 and 3 at 2.16 Å) [SiS₄ tetrahedron]. S1 has 1 Si at 2.15 Å, 2 Cu at 2.28 Å and 1 Zn at 2.34 Å. S2 has 1 Si at 2.16 Å, 2 Cu at 2.28 Å and 1 Zn at 2.31 Å. S3 has 1 Si at 2.16 Å, 2 Cu at 2.26 and 2.30 Å and 1 Zn at 2.36 Å. The shortest Cu–Zn distance is 3.57 Å, Cu–Cu 3.62 Å, Cu–Si 3.65 Å and Zn–Si 3.65 Å.", "Formation energy: −0.584 eV per atom, from fcc Cu (space group Fm-3m), hcp Zn (space group P6_3/mmc), Si (space group Fd-3m) and orthorhombic S₈ (space group Fddd).", "Magnetism: no moments survive from a start with parallel spins.", "Band gap (vdW-DF-cx): 1.39 eV, direct, at Γ."]}, "run_times": {"this_calculation": ["VASP, vdW-DF-cx single point, 2 runs (16 atoms): 32 s (3×3×3 k-mesh, spin-polarised, light settings) and 60 s (72 k-points) on 32 vCPUs (AMD EPYC).", "The learned potential PET-OMat, finite-difference Hessian to precondition DFT's relaxation (16 atoms): 13 s on 4 vCPUs (AMD EPYC).", "VASP, vdW-DF-cx relaxation (16 atoms, 3×3×3 k-mesh, 3 steps): 2.8 min on 32 vCPUs (AMD EPYC).", "VASP, vdW-DF-cx single point with band energies (16 atoms, 36 k-points, bands at 76 k-points): 83 s on 32 vCPUs (AMD EPYC).", "Together these used 3.1 vCPU-hours."]}}